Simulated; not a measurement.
{"formula": "Pb4V2O4(Se2O5)(SeO3)4", "space_group": "Fdd2", "property": "relaxed structure and ground state", "method": {"name": "optB88-vdW", "program": "VASP 6.6.1", "in_general": "The crystal is relaxed with density functional theory in VASP, a plane-wave PAW code, using optB88-vdW, a nonlocal van der Waals functional, with spin. DFT starts from a learned potential's guess (PET-MAD or PET-OMat) where that lies near the starting structure, and from the starting structure too where the guess goes far. A few collinear magnetic orders are tried wherever a moment survives, and the relaxation keeps the starting symmetry unless such an order lowers it. All this is at 0 K, for perfectly ordered crystals, without zero-point energy, spin–orbit coupling or a Hubbard U. VASP gives the energies, forces and stresses, and our own optimiser moves the atoms and the cell, with the stress corrected for the finite cutoff.", "caveats": ["Spin–orbit coupling, which is left out, may narrow this gap. In our tests on 186 insulators with lead, pooled over methods from PBE and r²SCAN to hybrids and G₀W₀, it took 0.3 eV off the gap in the median, and up to 1.4."]}, "values": {"volume_Å3_per_atom": 15.19, "density_g_per_cm3": 5.77, "formation_energy_eV_per_atom": -1.407, "band_gap_eV": 2.24, "least_direct_gap_eV": 2.25, "magnetic_order": "none"}, "structure": {"cell": {"a": 12.356, "b": 24.909, "c": 13.028}, "sites": [["Pb", "16b", 0.1057, 0.2126, 0], ["Pb", "16b", 0.1204, 0.1311, 0.7239], ["V", "16b", 0.1085, 0.1325, 0.2573], ["Se", "16b", 0.0991, 0.0582, 0.9648], ["Se", "16b", 0.1073, 0.452, 0.7253], ["Se", "16b", 0.1192, 0.0313, 0.5043], ["O", "8a", 0, 0, 0.4396], ["O", "16b", 0.0172, 0.4277, 0.5382], ["O", "16b", 0.027, 0.406, 0.7943], ["O", "16b", 0.0458, 0.2125, 0.5649], ["O", "16b", 0.0495, 0.0552, 0.8409], ["O", "16b", 0.0573, 0.0582, 0.6104], ["O", "16b", 0.0592, 0.1693, 0.1628], ["O", "16b", 0.0651, 0.227, 0.8033], ["O", "16b", 0.0694, 0.1562, 0.3981], ["O", "16b", 0.0741, 0.3305, 0.4597], ["O", "16b", 0.0841, 0.3692, 0.2079]], "relaxed_in": "optB88-vdW", "starting_structure": "a measured one from the Crystallography Open Database", "before_relaxation": {"space_group": "Fdd2", "cell": {"a": 12.215, "b": 25.029, "c": 13.015}, "sites": [["Pb", "16b", 0.1076, 0.2117, 0], ["Pb", "16b", 0.1216, 0.1295, 0.722], ["V", "16b", 0.1074, 0.1321, 0.2568], ["Se", "16b", 0.0979, 0.0598, 0.9608], ["Se", "16b", 0.1096, 0.4501, 0.7256], ["Se", "16b", 0.118, 0.0287, 0.5089], ["O", "8a", 0, 0, 0.4459], ["O", "16b", 0.0154, 0.427, 0.5333], ["O", "16b", 0.0303, 0.4059, 0.7921], ["O", "16b", 0.0435, 0.2107, 0.5601], ["O", "16b", 0.0477, 0.0562, 0.8403], ["O", "16b", 0.0582, 0.0557, 0.6135], ["O", "16b", 0.0593, 0.1678, 0.1602], ["O", "16b", 0.0693, 0.2258, 0.8046], ["O", "16b", 0.0697, 0.1571, 0.3961], ["O", "16b", 0.0772, 0.3317, 0.4604], ["O", "16b", 0.0874, 0.3697, 0.2046]]}}, "measured": ["Measured at an unlisted temperature: a = 12.215 Å, b = 25.029 Å and c = 13.015 Å (Yeon et al., Inorganic Chemistry, 2011; COD 4327891). The relaxed volume is 0.8% larger. In the measured cell, the relaxed fractional coordinates put every atom within 0.10 Å of its measured place."], "notes_on_the_results": {"notes": ["Relaxed Pb₄V₂O₄(Se₂O₅)(SeO₃)₄: space group Fdd2, 66 atoms in the primitive cell, 15.19 Å³ per atom, 5.77 g/cm³", "Neighbours: Pb1 has 7 O at 2.45 to 2.84 Å [2 more O at 3.13 to 3.18 Å]. Pb2 has 6 O at 2.47 to 2.81 Å [2 more O at 3.04 to 3.11 Å]. V has 5 O (2 at 1.65 to 1.66 and 3 at 1.95 to 1.99 Å, the nearest two 110° apart). Se1, Se2 and Se3 have 3 O at 1.69 to 1.87 Å [SeO₃ trigonal pyramid]. O1 has 2 Se at 1.87 Å (126° apart). O2 has 1 Se at 1.76 Å and 1 V at 1.95 Å (Se–O–V 130°). O3 and O9 have 1 Se at 1.76 to 1.77 Å, 1 V at 1.99 Å (Se–O–V 126 to 132°) and 1 Pb at 2.73 to 2.81 Å. O4 has 1 Se at 1.69 Å and 1 Pb at 2.77 Å (Se–O–Pb 112°). O5 has 1 Se at 1.73 Å and 3 Pb (1 at 2.58, 1 at 2.71 and 1 at 2.84 Å). O6 has 1 Se at 1.72 Å and 1 Pb at 2.47 Å (Se–O–Pb 129°). O7 and O10 have 1 V at 1.65 to 1.66 Å and 1 Pb at 2.45 to 2.52 Å (V–O–Pb 134 to 144°). O8 and O11 have 1 Se at 1.70 to 1.73 Å and 2 Pb at 2.50 to 2.69 Å. The shortest Pb–V distance is 3.87 Å.", "DFT ends in this structure both from the starting structure and from a learned potential's guess.", "Formation energy: −1.407 eV per atom, from fcc Pb (space group Fm-3m), bcc V (space group Im-3m), trigonal Se (space group P3_121) and O₂ molecules.", "Magnetism: no moments survive from a start with parallel spins.", "Band gap (optB88-vdW): 2.24 eV, indirect, from Γ to a point near k = (0.55, 0, 0). At their nearest, the two edges' k-points lie 0.28 Å⁻¹ apart. The least direct gap is 2.25 eV, at a point near k = (0.27, 0, 0). Spin–orbit coupling, which is left out, may narrow this gap. In our tests on 186 insulators with lead, pooled over methods from PBE and r²SCAN to hybrids and G₀W₀, it took 0.3 eV off the gap in the median, and up to 1.4. Here k is in the reciprocal axes of the conventional cell."]}, "run_times": {"this_calculation": ["The learned potential PET-OMat, first guess at the structure, which DFT may not use (66 atoms): 19 s on 4 vCPUs (Intel Xeon).", "VASP, optB88-vdW single point, 3 runs (66 atoms): from 14 min (9 k-points, spin-polarised, light settings) to 23 min (32 k-points) on 32 vCPUs (AMD EPYC), summing to 58 min.", "The learned potential PET-OMat, finite-difference Hessian to precondition DFT's relaxation, 2 runs (66 atoms): 19 s each on 4 vCPUs (Intel Xeon).", "VASP, optB88-vdW relaxation, 2 runs (66 atoms, 9 k-points, 8 steps): 52 to 58 min each on 32 vCPUs (AMD EPYC).", "VASP, optB88-vdW single point with band energies (66 atoms, 9 k-points, bands at 54 k-points): 71 min on 32 vCPUs (AMD EPYC).", "Together these used 128 vCPU-hours."]}}